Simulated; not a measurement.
{"formula": "CdSe", "space_group": "Pmmn", "property": "Bader charges", "method": {"name": "r²SCAN+rVV10, with Bader's analysis of the density", "program": "our DFT code", "known_error": "In our tests on over 100 crystals, our DFT code's and VASP's mean charges of an element differed by 0.01 e in the median, and by about 0.3 e at most, in perchlorates, where our DFT code's match a calculation with all the electrons."}, "notes": ["A Bader charge is not an oxidation state: in a salt it's usually smaller, and in an alloy it also counts how the atoms share the space.", "Our own script averages the atoms' charges, and gives any maximum of the density on a bond between two like atoms of a non-metal or metalloid to those atoms.", "The remaining notes are on the crystal's structure and ground state.", "The gap in r²SCAN+rVV10 is typically 20 to 30% too narrow, by our tests."], "caution": "The crystal's structure or ground state is in some doubt; see the notes after the results.", "structure": {"origin_choice": 2, "cell": {"a": 4.317, "b": 13.454, "c": 6.321}, "sites": [["Cd", "2a", 0.25, 0.25, 0.0788], ["Cd", "4e", 0.25, 0.6062, 0.4354], ["Se", "2b", 0.25, 0.75, 0.1585], ["Se", "4e", 0.25, 0.0912, 0.3241]], "relaxed_in": "r²SCAN+rVV10", "starting_structure": "a calculated one from the Alexandria database"}, "values": {"mean_charges_e": {"Cd": 0.82, "Se": -0.82}, "mean_basin_volumes_Å3": {"Cd": 22.5, "Se": 36.5}}, "ground_state": {"method": "r²SCAN+rVV10", "program": "our DFT code", "energy_above_hull_meV_per_atom": 94, "magnetic_order": "none"}, "notes_on_the_results": {"notes": ["The basins leave out 3% of the cell, where the density is under 0.001 electrons per bohr³.", "The remaining notes are on the crystal's structure and ground state.", "The crystal lies 94 meV per atom above another structure of this formula, a measured one (COD 9016056) in space group P6_3mc."]}, "run_times": {"this_property": ["Our DFT code, r²SCAN+rVV10 single point with Bader charges (12 atoms, 96 k-points): 37 s on 4 vCPUs (AMD EPYC)."]}}